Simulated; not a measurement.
{"subject": "Diffusion of one Zn adatom on Si(100)-(2×1), with one H on each dimer atom", "series": ["Adatoms on Si(100)-(2×1), with one H on each dimer atom, in which the adatom changes"], "substrate": "The cell has H₂₄Si₅₆ and one adatom, in 10.87 × 10.87 Å at 90°, and is 25.8 Å high. The slab was cut from the bulk crystal, with 7 atomic layers and an H-capped back. The lowest 2 layers and their H are held. Its lattice constants are r²SCAN+rVV10's. This is the flat monohydride, whereas a wafer that was last cleaned in HF is rougher and richer in H. The clean slab was relaxed in each semilocal method, also from one random shake, which found nothing lower by over 0.02 eV.", "method": {"r²SCAN+rVV10": "Plane-wave PAW in the DFT code, with a cutoff of 510 eV (the middle of a smooth one), 2 × 2 k-points shifted off Γ, Gaussian smearing of 0.01 eV extrapolated to zero, and a dipole correction. Spin is collinear, with a free moment. Each site and saddle is converged to 0.03 eV/Å on DFT's own forces, and each saddle's DFT curvature along its path is negative or nearly zero, unless a doubt says otherwise. Forces had an SCF tolerance of 1e-6 eV an atom, which is looser than the default. Each energy had the default, and the program's search for lower electronic states.", "rev-vdW-DF2": "Converged in the same way in the same cell, with a cutoff of 510 eV. Its points began at r²SCAN+rVV10's, and it had no search of its own for other sites or paths.", "PBEsol": "Converged in the same way in the same cell, with a cutoff of 510 eV. Its points began at r²SCAN+rVV10's, and it had no search of its own for other sites or paths.", "HSE06+D3(BJ)": "Single points on r²SCAN+rVV10's structures, at 510 eV, with the search for lower electronic states. D3 has its published weights, under which its coefficients can jump along a path, so the barriers are HSE06's without it. Only each route's highest saddle was repeated.", "search": "The learned potential PET-MAD-S v1.6.0, corrected to this case's 28 r²SCAN+rVV10 points, proposed the structures. From 15 unlike places it found 2 sites and traced 2 paths between sites. Exchange with the surface's atoms isn't covered. Every energy here is DFT's, but which sites a saddle joins, and the stability of each point in other directions, rest on that corrected potential. Two uncorrected potentials also relaxed starts on and between the surface's caps. DFT tried 3 proposals of theirs, which gave no site under the lowest until then. Routes that stop at a minimum beneath the surface weren't sought.", "left_out": "The energies have no zero-point or thermal part, and no spin–orbit coupling. The cell is neutral, and the surface has no defects but those named."}, "known_errors": ["Against 87 measured barriers on flat faces, mostly of metals, r²SCAN+rVV10's median error is 26% (0.08 eV), more often too high than too low, which misses our mark of 20%. Between cases that share an adatom or a substrate and differ by over 0.1 eV, it has the right order in 169 of 186 pairs, with a mean error of 47% of the mean difference. The measurements have errors too, and those of different laboratories sometimes differ severalfold. Only 9 of them aren't on metals (Ge(001), Si(001), TiO2(110), graphene), and there the median error is 31% (0.09 eV), or 26% in PBEsol.", "Against 26 measured adsorption energies of metal atoms, nearly all on metals, r²SCAN+rVV10's median error is 26% (0.53 eV; always guessing the measured median gives 15%), and it binds too strongly in 21. That misses our mark of 10%.", "A harder search from other starts, begun on another potential, was made for 19 random cases of this sort (4 slower ones, on the less symmetric faces above all, had not ended, and may do worse). It changed 1 of 18 barriers by over 0.03 eV (+0.12 eV), and 3 more had a value in only one of the searches. Rearranged structures are only met by chance, and it met one over 0.1 eV below the usual search's lowest in 4 of those cases. In one its lowest site was 0.1 eV (3%) lower.", "Thicker or wider slabs of this sort weren't tried with an adatom."], "meanings": "An adsorption energy is from the clean slab and the free atom, and is negative where the atom binds. A barrier for hopping is the highest saddle on the lowest route that was found from the adatom's lowest site to a copy of it, less that site's energy. A structure counts as rearranged, and not as a site, if an atom of the slab has left its place, or if the adatom lies over 2 Å below where it would touch the slab from above (by covalent radii). Hydrogen isn't counted in that height, and at a site the hydrogens may have turned, and one may have left its atom, by up to 4.2 Å.", "doubts": ["Some of these results are doubtful; see the notes after them."], "energies_eV": {"barrier for hopping, in the easiest direction": {"r²SCAN+rVV10": 0.191, "rev-vdW-DF2": 0.06, "PBEsol": 0.299}, "barrier for hopping, in any other direction": {"r²SCAN+rVV10": 0.197, "rev-vdW-DF2": 0.072, "PBEsol": 0.314}, "adsorption energy at the search's lowest site, which is only metastable": {"r²SCAN+rVV10": -0.272, "rev-vdW-DF2": -0.157, "PBEsol": -0.368, "HSE06+D3(BJ)": -0.461}, "adsorption energy in a structure with a surface bond to H opened": {"r²SCAN+rVV10": -0.528, "rev-vdW-DF2": -0.178, "PBEsol": -0.436}}, "not_found": ["HSE06 has no barrier for hopping in the easiest direction, as it puts the saddle's structure 0.022 eV below the site's.", "HSE06 has no barrier for hopping in any other direction, as it puts the saddle's structure 0.016 eV below the site's."], "agreement_between_methods": ["The barrier for hopping spans 0.239 eV among these 3 methods, or 130% of their mean size.", "The adsorption energy spans 0.304 eV among these 4 methods, or 97% of their mean size.", "The adsorption energy in a structure with a surface bond to H opened spans 0.350 eV among these 3 methods, or 92% of their mean size.", "They agree on the sign of each energy that more than one of them gives."], "rates_per_second": {"about": "At 25, 100, 250 and 400 °C, for crossing one copy of that saddle from the site that its barrier counts from, by transition-state theory with no tunnelling or recrossing. Every method takes r²SCAN+rVV10's prefactors, which treat the adatom alone, on a held slab, as a quantum harmonic oscillator. The prefactors haven't been checked against measurements, and an error of 0.1 eV in a barrier changes a rate 49-fold at 25 °C and 5.6-fold at 400 °C.", "hopping, in the easiest direction": {"prefactor": "9.6e12, 9.6e12, 9.6e12, 9.6e12 (from vibrations of 1.3, 1.3 and 2.0 THz at the site, and 0.6 and 0.6 THz across the saddle)", "note": "The barrier is under 3 kT from 25 °C in rev-vdW-DF2. The motion is then no longer by separate hops, and the rate is only a scale.", "r²SCAN+rVV10": "5.7e9, 2.5e10, 1.4e11, 3.6e11", "rev-vdW-DF2": "9.3e11, 1.5e12, 2.5e12, 3.4e12", "PBEsol": "8.5e7, 8.8e8, 1.3e10, 5.5e10", "fastest_over_slowest": "1.1e4, 1.7e3, 2.0e2, 62"}, "hopping, in any other direction": {"prefactor": "9.6e12, 9.6e12, 9.6e12, 9.6e12 (assumed to be that for hopping in the easiest direction, so these rates may be tenfold off or more)", "note": "The barrier is under 3 kT from 25 °C in rev-vdW-DF2. The motion is then no longer by separate hops, and the rate is only a scale.", "r²SCAN+rVV10": "4.5e9, 2.1e10, 1.2e11, 3.2e11", "rev-vdW-DF2": "5.8e11, 1.0e12, 1.9e12, 2.8e12", "PBEsol": "4.7e7, 5.5e8, 9.0e9, 4.3e10", "fastest_over_slowest": "1.2e4, 1.9e3, 2.1e2, 65"}}, "routes_in_r²SCAN+rVV10": {"barrier for hopping, in the easiest direction": "The route runs along the dimer rows. On the corrected potential the route has 1 move, of 3.8 Å, and advances by (2.7, 2.7) Å.", "barrier for hopping, in any other direction": "The route runs across the dimer rows. On the corrected potential the route has 2 moves, of 4.3 and 4.3 Å, and advances by (-5.4, 5.4) Å."}, "sites_and_saddles_in_r²SCAN+rVV10": {"lowest site": {"nearest_neighbours_A": "4 H at 2.95, 2 Si at 2.99, 3 Si at 3.45, 1 Si at 3.46, 1 Si at 3.49", "height_over_the_clean_slab's_outermost_atom_A": -0.36, "most_displaced_atom_of_the_slab": "H, by 0.08 Å", "adatom's_Bader_charge_e": 0.1, "adatom's_Hirshfeld_moment_muB": 0.0, "highest_filled_and_lowest_empty_level_at_the_sampled_k_points_from_the_vacuum_eV": {"r²SCAN+rVV10": [-5.25, -3.57], "HSE06+D3(BJ)": [-5.34, -3.35]}, "atoms_around_the_adatom_A": "Zn 0.00 0.00 0.00; H 0.14 -2.92 0.38; H -2.92 0.15 0.38; H 2.92 -0.14 0.38; H -0.14 2.93 0.38; Si 1.42 -1.42 -2.21; Si -1.42 1.43 -2.21; Si 0.52 -3.25 -1.03; Si 3.26 -0.51 -1.03; Si -3.26 0.52 -1.03; Si -0.52 3.26 -1.03; Si 0.00 0.00 -3.49"}, "saddle of the hop in the easiest direction": {"energy_over_the_lowest_site_eV": 0.191, "nearest_neighbours_A": "1 H at 2.94, 1 H at 2.95", "height_over_the_clean_slab's_outermost_atom_A": 2.04, "most_displaced_atom_of_the_slab": "H, by 0.01 Å", "adatom's_Bader_charge_e": 0.02, "adatom's_Hirshfeld_moment_muB": 0.0, "highest_filled_and_lowest_empty_level_at_the_sampled_k_points_from_the_vacuum_eV": {"r²SCAN+rVV10": [-5.29, -3.6], "HSE06+D3(BJ)": [-5.52, -3.4]}, "adatom's_rough_share_of_the_motion_along_the_path": 1.0, "atoms_around_the_adatom_A": "Zn 0.00 0.00 0.00; H 1.49 -1.49 -2.04; H -1.50 1.50 -2.04; Si 1.87 -1.87 -3.44; Si -1.88 1.88 -3.44; H -1.24 -4.20 -2.04; H 4.21 1.24 -2.04; H -4.21 -1.23 -2.04; H 1.23 4.22 -2.04"}, "saddle of the hop in another direction": {"energy_over_the_lowest_site_eV": 0.197, "nearest_neighbours_A": "1 H at 3.01, 1 H at 3.03", "height_over_the_clean_slab's_outermost_atom_A": 2.26, "most_displaced_atom_of_the_slab": "H, by 0.02 Å", "adatom's_Bader_charge_e": 0.02, "adatom's_Hirshfeld_moment_muB": 0.0, "highest_filled_and_lowest_empty_level_at_the_sampled_k_points_from_the_vacuum_eV": {"r²SCAN+rVV10": [-5.3, -3.61], "HSE06+D3(BJ)": [-5.53, -3.41]}, "adatom's_rough_share_of_the_motion_along_the_path": 1.0, "atoms_around_the_adatom_A": "Zn 0.00 0.00 0.00; H -1.70 -1.03 -2.26; H 1.04 1.72 -2.26; Si -2.07 -0.64 -3.66; Si 0.65 2.09 -3.66; H 1.28 -3.99 -2.26; H 4.00 -1.27 -2.26"}, "other site 1": {"energy_over_the_lowest_site_eV": 0.134, "nearest_neighbours_A": "1 H at 3.13, 3 H at 3.14, 4 Si at 3.85", "height_over_the_clean_slab's_outermost_atom_A": 1.71, "most_displaced_atom_of_the_slab": "H, by 0.04 Å", "adatom's_Bader_charge_e": 0.04, "adatom's_Hirshfeld_moment_muB": 0.0, "highest_filled_and_lowest_empty_level_at_the_sampled_k_points_from_the_vacuum_eV": {"r²SCAN+rVV10": [-5.29, -3.61]}, "atoms_around_the_adatom_A": "Zn 0.00 0.00 0.00; H 2.62 0.14 -1.72; H 0.14 2.62 -1.72; H -0.15 -2.62 -1.72; H -2.63 -0.14 -1.72; Si 2.21 0.51 -3.11; Si 0.51 2.22 -3.11; Si -0.52 -2.22 -3.11; Si -2.22 -0.51 -3.11"}, "structure with a surface bond to H opened": {"found": "Apart from the search, by a relaxation that began with the atom inside such a bond. Here one Si–H bond has gone from 1.49 to 3.85 Å, with that H 1.52 Å from the adatom. Any other method relaxed this structure.", "nearest_neighbours_A": "1 H at 1.52, 1 Si at 2.33", "height_over_the_clean_slab's_outermost_atom_A": 0.79, "most_displaced_atom_of_the_slab": "H, by 2.41 Å, with its neighbours 1 Zn at 1.52 Å", "adatom's_Hirshfeld_moment_muB": 0.0, "atoms_around_the_adatom_A": "Zn 0.00 0.00 0.00; H -0.37 0.49 1.40; Si 0.58 -0.69 -2.15; H 2.92 2.37 -0.80; Si 1.52 1.06 -3.42; H -2.76 2.64 -0.79; H 2.68 -2.80 -0.80; Si -1.18 -1.64 -3.41; Si 2.28 -2.40 -2.19; H -2.49 -3.04 -0.79"}}, "clean_surface": {"band_edges_on_a_Γ_centred_2x2_mesh_from_the_vacuum_eV": {"r²SCAN+rVV10": [-5.19, -3.77], "HSE06+D3(BJ)": [-5.43, -3.59]}, "the_same_at_the_k_points_of_the_adatom's_runs,_which_can_miss_the_edges": {"r²SCAN+rVV10": [-5.24, -3.56], "HSE06+D3(BJ)": [-5.49, -3.37]}}, "free_atom": {"moment_muB": {"r²SCAN+rVV10": 0.0, "rev-vdW-DF2": 0.0, "PBEsol": 0.0, "HSE06+D3(BJ)": 0.0}}, "notes_on_the_results": {"doubts": ["The search's lowest site opens no bond of the surface's caps. A separate start, with the atom inside one of the surface's bonds to H, ended with one Si–H bond open, 0.26 eV lower in r²SCAN+rVV10. So any barriers are those of a metastable adatom, and the barrier to that reaction wasn't calculated.", "For the lowest site, the program warned in HSE06+D3(BJ) that D3's coefficients switch near this geometry, which affects the adsorption energy."]}, "run_times": ["r²SCAN+rVV10 relaxation of a clean slab (80 atoms): 49 s on 16 vCPUs (AMD EPYC).", "search for sites and paths on the learned potential PET-MAD-S v1.6.0 (81 atoms): 295 s on 8 vCPUs (AMD EPYC).", "r²SCAN+rVV10 single points that steer the search in the DFT code, 12 runs (81 atoms): 22 to 69 s each on 16 vCPUs (AMD EPYC, AMD EPYC 9755, Intel Xeon 6975P-C).", "search for sites and paths on the learned potential PET-MAD-S v1.6.0, corrected to the DFT points so far, 4 runs (81 atoms): 150 to 400 s each on 8 vCPUs (AMD EPYC, Intel Xeon).", "r²SCAN+rVV10 points that settle a minimum, and its search for lower states, in the DFT code, 5 runs (81 atoms): 105 to 276 s each on 16 vCPUs (AMD EPYC).", "r²SCAN+rVV10 points that settle a saddle, and its search for lower states, in the DFT code, 3 runs (81 atoms): 132 to 462 s each on 16 vCPUs (AMD EPYC, Intel Xeon).", "search for sites between the caps, on the learned potential PET-MAD-S v1.6.0 (81 atoms): 66 s on 16 vCPUs (Intel Xeon).", "search for sites between the caps, on the learned potential PET-OMat-S v1.0.0 (81 atoms): 46 s on 16 vCPUs (AMD EPYC).", "r²SCAN+rVV10 single point of a clean slab, with the search for lower states, in the DFT code (80 atoms): 44 s on 16 vCPUs (AMD EPYC).", "r²SCAN+rVV10 states of a free atom in the DFT code (1 atoms): 29 s on 8 vCPUs (AMD EPYC).", "r²SCAN+rVV10 single point of a clean slab, for its band edges, in the DFT code (80 atoms): 6 s on one H200.", "r²SCAN+rVV10 points that settle a minimum, and its search for lower states, in the DFT code (81 atoms): 41 s on one H100.", "rev-vdW-DF2 relaxation of a clean slab, 2 runs (80 atoms): 25 to 51 s each on 16 vCPUs (AMD EPYC).", "rev-vdW-DF2 points that settle a minimum, and its search for lower states, in the DFT code (81 atoms): 21 s on one H100.", "PBEsol relaxation of a clean slab, 2 runs (80 atoms): 16 to 35 s each on 16 vCPUs (AMD EPYC).", "PBEsol points that settle a minimum, and its search for lower states, in the DFT code (81 atoms): 24 s on one H100.", "r²SCAN+rVV10 single points for the adatom's vibrations in the DFT code, 3 runs (81 atoms): 60 to 89 s each on 16 vCPUs (AMD EPYC, AMD EPYC 9755).", "rev-vdW-DF2 single point of a clean slab, with the search for lower states, in the DFT code (80 atoms): 38 s on 16 vCPUs (AMD EPYC).", "rev-vdW-DF2 states of a free atom in the DFT code (1 atoms): 20 s on 8 vCPUs (AMD EPYC).", "rev-vdW-DF2 points that settle a minimum, and its search for lower states, in the DFT code, 2 runs (81 atoms): 65 to 428 s each on 16 vCPUs (AMD EPYC, Intel Xeon).", "rev-vdW-DF2 points that settle a saddle, and its search for lower states, in the DFT code, 2 runs (81 atoms): 115 to 252 s each on 16 vCPUs (AMD EPYC, Intel Xeon).", "PBEsol single point of a clean slab, with the search for lower states, in the DFT code (80 atoms): 31 s on 16 vCPUs (AMD EPYC).", "PBEsol states of a free atom in the DFT code (1 atoms): 13 s on 8 vCPUs (AMD EPYC).", "PBEsol points that settle a minimum, and its search for lower states, in the DFT code, 2 runs (81 atoms): 59 to 107 s each on 16 vCPUs (AMD EPYC).", "PBEsol points that settle a saddle, and its search for lower states, in the DFT code, 2 runs (81 atoms): 68 to 113 s each on 16 vCPUs (AMD EPYC).", "HSE06+D3(BJ) single point of a clean slab, with the search for lower states, in the DFT code (80 atoms): 23 s on one H200.", "HSE06+D3(BJ) states of a free atom in the DFT code (1 atoms): 50 s on 8 vCPUs (AMD EPYC).", "HSE06+D3(BJ) single point of a clean slab, for its band edges, in the DFT code (80 atoms): 9 s on one H200.", "HSE06+D3(BJ) single points, with the search for lower states, in the DFT code (81 atoms): 44 s on one H100."]}